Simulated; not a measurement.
{"material": "amorphous SiO₂/largely crystalline HfO₂ with an oxide layer of 50% C and 50% Dy", "family": "dipole layers between amorphous silica and largely crystalline hafnia", "design": {"dopant": "Dy", "codopant": "C", "share": 50}, "added_cations_1e14_per_cm2": {"C": 3.63, "Dy": 3.63}, "method": "Learned potentials made this structure. NEP89 quenched the two films, and PET-MAD relaxed them, and then, with every mass set to 25 u, melted the middle of the stack at 5000 K, held it at 3200 K for 4.5 ps, cooled it to 1400 K in 9 ps and then to 100 K, and relaxed it. r²SCAN in our DFT code at 500 eV (PAW, Γ point, dipole correction) then relaxed it for up to 12 steps, towards 0.12 eV/Å. Atoms tagged 0 stayed where the potentials put them, and those tagged 2 moved as one body. The undoped stacks' and crystalline oxides' values were calculated beforehand in our DFT code, with the same PAW files. A threshold shift is the vacuum step of a blank, which is the same stack with a layer of HfO₂, less this stack's. The learned potential is poor for open 4f shells, so it melted Y in place of Dy, and only the DFT relaxation tells the two apart. There Dy is trivalent, with its 4f electrons held in the core, so their levels are left out of the gap. In trials with C alone, no chain of bonds joined the silica to the hafnia in 12 of 16 cells. The shift of such a cell is that of two separate faces with the oxide between them, and not of a bonded gate stack. About half of the carbon was free CO₂.", "check_against_measurements": "This method missed its check: for six elements, differences between mean shifts were 0.32 V off, where 0.25 was allowed and predicting no change gives 0.44. That supports a large change's direction, and not its size. The other quantities are unchecked. No measured shift was compared for C. Measured with Dy alone, in other stacks: about −0.25 V from a 1 nm cap, of which an unknown share reached the interface (Van Elshocht et al., Journal of Vacuum Science and Technology B 27, 209, 2009).", "limits": "There is no silicon channel, gate metal or fixed charge, and the layer was put at the interface by hand. The potentials have no explicit long-range electrostatics. PET-MAD's energies favour large dipoles more than r²SCAN's do, so it probably exaggerates differences between layers. The slab's free faces can set its gap. The melt's height is fixed by an assumed volume for each oxide, which the added thickness mostly repeats.", "note": "This is one small glass. Its step scatters from glass to glass by 0.6 to 1.2 V, depending on the layer, so only the mean of many is a prediction. A state's shares are as our DFT code divides it among the atoms, and another division would give other shares.", "caution": "Some of these results are doubtful; see the notes after them.", "zero_of_the_shifts": "The blank only adds HfO₂ to HfO₂, which should shift nothing, yet its vacuum step lies 0.26 ± 0.05 V from that of the stack with no layer, for an unknown cause. So the zero of these shifts is unsure by about that much, and those from the blank were mostly more negative than the measured ones.", "threshold_shift_of_all_cells_V": {"mean": -0.302, "standard_error": 0.087, "cells": 124, "mean_from_the_stack_with_no_layer": -0.033}, "r2SCAN": {"vacuum_step_hafnia_less_silica_eV": -0.839, "slab_gap_eV": 4.563, "highest_filled_state_shares": {"Si": 0.0, "O": 0.95, "Hf": 0.05, "Dy": 0.0, "C": 0.0}, "lowest_empty_state_shares": {"Si": 0.0, "O": 0.4, "Hf": 0.6, "Dy": 0.0, "C": 0.0}, "threshold_shift_V": -1.183, "largest_force_left_eV_per_angstrom": 2.153, "dopants": {"C": {"effective_coordination_number": 2.49, "oxygen_bond_angstrom": 1.219, "share_of_its_oxygens_on_Si": 0.0, "share_of_its_oxygens_on_Hf": 0.4}, "Dy": {"effective_coordination_number": 5.36, "oxygen_bond_angstrom": 2.292, "share_of_its_oxygens_on_Si": 0.64, "share_of_its_oxygens_on_Hf": 0.36}}, "Si_O_Si_bridges": 43, "oxygens_on_one_Si": 10, "O_O_bonds": 0}, "structure_from_the_learned_potentials": {"cell_angstrom": [10.5, 10.5, 30.0], "elements": "Si O Si O Si O Si Si O O O Si O Si O O O Si O O O O Si O Si O O O O Si O O O O O O Si Si Si Si Si O O O O O Si O O O O O O O O O Si O O O Si Si O O O Si O Si O O Si Si O O Hf Hf O O Hf O Hf O O O O Hf Hf O Hf O Hf O O Hf O O O O O Hf O Hf O O O O Hf O O O O Hf O O Hf O O Hf Hf O O Hf O Hf Hf O Hf O O O Hf O O O Hf O O O O O O Hf Hf O O Dy O O C O O C O O O C O Dy Dy O O O C Dy O O", "tags": "0101000011111101111111011001100100101110100001111000001000010100110100101212211221211221122211122111212111112212111122111222121212212212221212221111111111111111111111", "positions_angstrom": [[3.743, 9.258, 7.429], [5.108, 3.277, 11.35], [0.996, 9.025, 6.587], [3.067, 1.815, 10.706], [5.669, 6.847, 7.595], [3.729, 0.395, 7.642], [1.188, 6.043, 6.268], [9.689, 3.949, 6.036], [2.49, 9.928, 14.827], [1.053, 5.255, 14.402], [9.913, 5.886, 12.364], [8.732, 1.419, 9.526], [1.864, 6.83, 10.107], [1.894, 5.214, 10.46], [6.398, 7.084, 9.02], [8.177, 9.268, 14.96], [1.801, 4.809, 12.036], [8.994, 8.284, 14.01], [0.438, 4.614, 9.978], [9.194, 0.308, 10.622], [7.736, 4.398, 12.673], [1.597, 0.887, 12.951], [3.985, 4.706, 6.389], [10.102, 3.358, 12.789], [2.533, 1.0, 14.364], [5.349, 4.508, 5.463], [6.988, 3.467, 7.297], [8.692, 2.738, 10.537], [4.703, 7.283, 11.231], [10.188, 5.199, 8.702], [9.614, 4.097, 7.664], [9.508, 8.958, 12.545], [8.946, 6.193, 8.987], [3.477, 3.138, 6.628], [2.796, 7.007, 13.281], [4.702, 2.614, 8.709], [8.595, 2.992, 12.188], [9.588, 9.293, 10.93], [4.06, 3.042, 10.17], [4.295, 1.884, 7.325], [8.29, 5.926, 12.515], [2.595, 9.152, 6.28], [4.532, 5.652, 7.64], [8.241, 4.316, 5.331], [0.747, 9.041, 8.198], [3.129, 4.37, 9.865], [2.656, 5.966, 14.491], [8.549, 8.474, 10.014], [3.654, 4.783, 14.897], [8.18, 1.117, 6.293], [0.695, 7.567, 5.921], [9.844, 1.242, 8.302], [0.072, 10.287, 6.099], [0.232, 5.026, 5.45], [3.122, 9.762, 11.698], [2.716, 5.594, 5.864], [6.854, 4.629, 6.146], [5.634, 1.477, 6.512], [7.288, 1.22, 8.704], [7.621, 1.947, 12.895], [9.772, 1.103, 6.651], [0.453, 4.752, 12.936], [5.046, 8.304, 7.092], [3.22, 8.6, 8.822], [7.528, 6.458, 11.217], [7.828, 7.047, 9.76], [6.85, 6.189, 6.655], [1.689, 8.336, 9.421], [0.929, 5.877, 7.879], [10.278, 2.436, 5.852], [2.97, 0.815, 11.961], [7.044, 1.832, 7.208], [9.277, 2.828, 15.575], [3.088, 3.069, 22.656], [0.443, 6.702, 16.368], [1.839, 6.561, 24.243], [5.942, 4.815, 24.666], [1.011, 10.318, 19.728], [8.18, 10.378, 20.449], [0.693, 4.812, 24.669], [1.84, 3.063, 24.242], [9.546, 1.312, 21.104], [8.338, 3.062, 22.657], [3.707, 1.31, 20.809], [4.171, 8.313, 21.045], [9.751, 8.311, 23.138], [7.09, 3.064, 24.243], [8.752, 9.598, 18.59], [3.307, 3.209, 20.215], [0.695, 8.312, 24.663], [4.502, 8.315, 23.138], [5.617, 10.065, 22.853], [4.495, 4.866, 20.931], [5.771, 5.188, 19.097], [9.1, 5.513, 16.447], [0.695, 1.314, 24.665], [8.336, 6.566, 22.656], [5.781, 8.732, 17.292], [9.986, 6.484, 19.024], [0.122, 8.631, 19.219], [3.136, 4.817, 24.615], [8.531, 6.409, 20.507], [0.365, 6.56, 22.853], [6.792, 7.0, 19.659], [1.673, 7.936, 20.35], [1.936, 4.865, 20.475], [2.766, 9.997, 20.5], [9.327, 8.334, 20.921], [0.367, 3.064, 22.852], [3.086, 10.063, 22.655], [9.487, 0.71, 16.49], [9.752, 4.811, 23.139], [0.95, 8.314, 17.412], [5.369, 2.369, 15.595], [5.38, 8.446, 19.285], [2.168, 2.085, 15.438], [8.387, 1.317, 24.614], [1.838, 10.062, 24.24], [7.597, 9.45, 16.861], [8.213, 7.422, 16.976], [2.442, 6.993, 15.786], [9.752, 1.314, 23.139], [5.944, 1.313, 24.668], [7.088, 6.564, 24.241], [8.49, 2.963, 20.453], [3.137, 8.314, 24.613], [3.046, 6.539, 20.59], [3.136, 1.315, 24.608], [7.255, 4.625, 20.273], [8.384, 4.815, 24.611], [4.502, 4.815, 23.139], [1.96, 2.996, 18.775], [8.387, 8.314, 24.615], [8.336, 10.065, 22.657], [0.486, 4.512, 19.055], [5.616, 3.064, 22.854], [3.087, 6.564, 22.656], [5.945, 8.316, 24.665], [7.288, 1.553, 19.878], [0.363, 10.062, 22.853], [9.705, 4.789, 21.023], [4.504, 1.314, 23.137], [7.09, 10.064, 24.244], [5.616, 6.566, 22.851], [4.513, 3.678, 18.564], [1.651, 8.772, 13.022], [0.708, 8.962, 10.677], [1.284, 5.082, 17.274], [8.098, 6.131, 16.943], [10.433, 7.85, 14.644], [6.648, 0.74, 16.425], [9.376, 1.779, 16.036], [7.06, 5.517, 17.391], [3.889, 1.353, 13.32], [5.548, 8.559, 12.972], [5.469, 1.194, 16.132], [8.044, 6.974, 13.718], [5.711, 2.86, 13.337], [3.006, 3.556, 16.747], [4.253, 6.62, 18.928], [9.547, 3.253, 18.828], [6.404, 9.629, 20.364], [5.104, 7.928, 12.101], [3.329, 8.999, 16.673], [4.42, 0.516, 16.351], [3.622, 9.502, 18.766]]}, "structure_after_r2SCAN": {"cell_angstrom": [10.5, 10.5, 30.0], "elements": "Si O Si O Si O Si Si O O O Si O Si O O O Si O O O O Si O Si O O O O Si O O O O O O Si Si Si Si Si O O O O O Si O O O O O O O O O Si O O O Si Si O O O Si O Si O O Si Si O O Hf Hf O O Hf O Hf O O O O Hf Hf O Hf O Hf O O Hf O O O O O Hf O Hf O O O O Hf O O O O Hf O O Hf O O Hf Hf O O Hf O Hf Hf O Hf O O O Hf O O O Hf O O O O O O Hf Hf O O Dy O O C O O C O O O C O Dy Dy O O O C Dy O O", "tags": "0101000011111101111111011001100100101110100001111000001000010100110100101212211221211221122211122111212111112212111122111222121212212212221212221111111111111111111111", "positions_angstrom": [[3.743, 9.258, 7.429], [5.034, 3.436, 11.282], [0.996, 9.025, 6.587], [3.029, 1.884, 10.59], [5.669, 6.847, 7.595], [3.729, 0.395, 7.642], [1.188, 6.043, 6.268], [9.689, 3.949, 6.036], [2.596, 9.852, 14.575], [1.269, 5.182, 14.248], [10.003, 5.84, 12.345], [8.727, 1.448, 9.523], [1.838, 6.845, 10.113], [1.887, 5.212, 10.408], [6.398, 7.084, 9.02], [8.483, 9.42, 14.72], [1.83, 4.644, 11.932], [9.192, 8.281, 13.871], [0.421, 4.611, 9.97], [9.197, 0.344, 10.619], [7.756, 4.471, 12.616], [1.658, 0.875, 12.798], [3.985, 4.706, 6.389], [10.062, 3.316, 12.791], [2.637, 0.937, 14.186], [5.349, 4.508, 5.463], [6.988, 3.467, 7.297], [8.681, 2.77, 10.516], [5.256, 7.919, 11.768], [10.188, 5.199, 8.702], [9.614, 4.097, 7.664], [9.586, 8.884, 12.383], [8.946, 6.193, 8.987], [3.477, 3.138, 6.628], [2.893, 6.902, 12.864], [4.702, 2.614, 8.709], [8.532, 3.014, 12.173], [9.625, 9.325, 10.822], [4.022, 3.118, 10.107], [4.295, 1.884, 7.325], [8.384, 5.963, 12.482], [2.595, 9.152, 6.28], [4.532, 5.652, 7.64], [8.241, 4.316, 5.331], [0.747, 9.041, 8.198], [3.094, 4.421, 9.709], [2.888, 5.854, 14.076], [8.6, 8.536, 9.856], [3.957, 4.671, 14.333], [8.18, 1.117, 6.293], [0.695, 7.567, 5.921], [9.844, 1.242, 8.302], [0.072, 10.287, 6.099], [0.232, 5.026, 5.45], [3.2, 9.793, 11.522], [2.716, 5.594, 5.864], [6.854, 4.629, 6.146], [5.634, 1.477, 6.512], [7.288, 1.22, 8.704], [7.477, 2.037, 12.843], [9.772, 1.103, 6.651], [0.504, 4.652, 12.869], [5.046, 8.304, 7.092], [3.22, 8.6, 8.822], [7.645, 6.564, 11.206], [7.852, 7.103, 9.723], [6.85, 6.189, 6.655], [1.7, 8.344, 9.405], [0.929, 5.877, 7.879], [10.278, 2.436, 5.852], [3.007, 0.839, 11.807], [7.044, 1.832, 7.208], [8.635, 3.043, 15.418], [3.52, 3.079, 22.154], [0.8, 6.658, 16.11], [2.271, 6.571, 23.74], [6.374, 4.826, 24.164], [1.45, 10.382, 19.258], [8.588, 10.382, 19.989], [1.125, 4.822, 24.167], [2.272, 3.074, 23.74], [9.957, 1.329, 20.597], [8.77, 3.073, 22.154], [4.192, 1.309, 20.344], [4.592, 8.311, 20.556], [10.183, 8.322, 22.636], [7.522, 3.074, 23.741], [9.212, 9.634, 18.164], [3.738, 3.22, 19.808], [1.127, 8.322, 24.161], [4.934, 8.326, 22.636], [6.049, 10.075, 22.351], [4.93, 4.901, 20.457], [6.159, 5.202, 18.632], [9.41, 5.586, 15.994], [1.127, 1.324, 24.163], [8.768, 6.577, 22.154], [6.13, 8.719, 16.841], [10.424, 6.49, 18.483], [0.565, 8.706, 18.763], [3.568, 4.827, 24.112], [8.954, 6.426, 19.995], [0.797, 6.57, 22.351], [7.167, 7.003, 19.238], [2.076, 7.975, 19.923], [2.366, 4.873, 20.058], [3.197, 10.021, 20.013], [9.742, 8.334, 20.428], [0.799, 3.074, 22.35], [3.518, 10.073, 22.153], [9.428, 1.044, 16.311], [10.184, 4.822, 22.637], [1.482, 8.293, 17.019], [5.386, 2.44, 15.523], [5.756, 8.432, 18.815], [2.336, 2.036, 15.258], [8.819, 1.327, 24.112], [2.27, 10.072, 23.738], [7.896, 9.577, 16.57], [8.585, 7.507, 16.618], [2.802, 6.878, 15.369], [10.184, 1.324, 22.636], [6.376, 1.324, 24.166], [7.52, 6.575, 23.739], [8.883, 2.952, 19.946], [3.569, 8.324, 24.111], [3.423, 6.558, 20.107], [3.568, 1.326, 24.106], [7.684, 4.635, 19.752], [8.816, 4.825, 24.109], [4.934, 4.825, 22.637], [2.357, 2.956, 18.41], [8.819, 8.324, 24.112], [8.768, 10.076, 22.155], [0.892, 4.477, 18.673], [6.048, 3.074, 22.352], [3.519, 6.574, 22.154], [6.377, 8.327, 24.163], [7.708, 1.553, 19.34], [0.795, 10.073, 22.35], [10.133, 4.806, 20.511], [4.936, 1.324, 22.635], [7.522, 10.074, 23.741], [6.048, 6.576, 22.349], [4.899, 3.678, 18.143], [1.758, 8.71, 12.812], [0.757, 9.046, 10.602], [1.716, 5.051, 16.932], [8.42, 6.226, 16.502], [10.651, 7.832, 14.428], [6.796, 0.834, 16.181], [9.025, 2.057, 15.875], [7.36, 5.612, 16.894], [3.96, 1.354, 13.137], [5.391, 8.878, 13.841], [5.609, 1.194, 15.86], [8.151, 7.018, 13.687], [5.571, 3.097, 13.293], [3.348, 3.49, 16.417], [4.621, 6.615, 18.43], [9.938, 3.266, 18.323], [6.798, 9.687, 19.782], [5.301, 8.403, 12.792], [3.758, 8.847, 16.198], [4.637, 0.396, 15.833], [4.012, 9.495, 18.282]]}, "notes_on_the_results": {"known_limit": "Where our DFT code holds a lanthanide's 4f shell in the core, it uses pslibrary's PAW files with an added f projector. That projector was set by agreement with VASP, so a repeat in VASP isn't wholly independent. "}, "run_times": ["melt and quench of 2 cells with the learned potential PET-MAD, 64 runs (166 atoms): 3,417 to 6,874 s each on 4 vCPUs (AMD EPYC, Intel Xeon).", "r²SCAN relaxation in our DFT code, 124 runs (166 atoms): 164 to 922 s each on 16 vCPUs (AMD EPYC, Intel Xeon).", "HSE06 single point in our DFT code, 4 runs (166 atoms): 474 to 797 s each on 16 vCPUs (AMD EPYC, Intel Xeon)."]}